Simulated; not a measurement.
{"formula": "CaCuSb", "space_group": "P6_3/mmc", "property": "Seebeck coefficient against doping and temperature", "of": {"carriers": "electrons"}, "method": {"name": "Boltzmann equation at a constant relaxation time, on HSE06's bands with spin–orbit coupling, as our own script fitted them to its levels and r²SCAN's", "program": "The DFT code and BoltzTraP2 26.3.1", "known_error": "In our tests on five undoped semimetals at 300 K, it had the wrong sign in two, and missed the measured coefficients by 8 to 79 μV/K, while it gave another, Fe₂VAl, a false gap of about 1 eV. In later tests with the DFT code on ScAs and WSi₂, whose bands overlap by over 1 eV, it had the right signs, and missed their small coefficients by up to 7 μV/K. Our only test on a doped crystal whose bands overlap by over 0.1 eV in r²SCAN was Cu₃SbSe₄, which is really a semiconductor, and there it missed measured coefficients by up to 370 μV/K."}, "notes": ["BoltzTraP2 interpolated the bands from 283 k-points that symmetry leaves distinct, and misses further points near the edges by about 3 meV.", "Each mass is that of one parabolic band with as many electrons and the same conductivity or Seebeck coefficient. Those are of the electrons alone, and count the undoped crystal's own among them.", "The values without an axis are for grains of all orientations side by side.", "While one sign of carrier conducts, the coefficient depends on how the relaxation time changes with energy, and not on its length. The second set of values has scattering in proportion to the density of states, which in doped crystals missed measurements by more, nearly always falling short, and sometimes had the wrong sign.", "Doping only moves the Fermi level in the static crystal's bands, which is crude at 10²¹ per cm³. Phonon drag and polarons are left out, and whether the crystal can be so doped or so heated isn't calculated."], "caution": "Some of these results are doubtful; see the notes after them.", "structure": {"cell": {"a": 4.432, "c": 8.241}, "sites": [["Ca", "2a", 0, 0, 0], ["Cu", "2c", "1/3", "2/3", 0.25], ["Sb", "2d", "1/3", "2/3", 0.75]], "relaxed_in": "r²SCAN", "starting_structure": "a measured one from the Crystallography Open Database"}, "values": {"net_doping_per_cm3": [1e+18, 1e+19, 1e+20, 1e+21], "seebeck_coefficient_microvolt_per_K": {"300 K": [-72, -371, -224, -81], "600 K": [-5, -98, -289, -141], "900 K": [-6, -37, -235, -179]}, "seebeck_coefficient_with_scattering_by_density_of_states_microvolt_per_K": {"300 K": [208, 182, -129, -46], "600 K": [108, 129, 141, -76], "900 K": [79, 86, 128, -28]}, "seebeck_coefficient_by_axis_microvolt_per_K": {"a": {"300 K": [-45, -360, -220, -77], "600 K": [17, -68, -277, -133], "900 K": [19, -8, -208, -170]}, "c": {"300 K": [-251, -417, -241, -92], "600 K": [-150, -258, -327, -164], "900 K": [-152, -194, -329, -203]}}, "conductivity_over_relaxation_time_1e18_per_ohm_m_s": {"300 K": [0.29, 0.72, 6.5, 54], "600 K": [2.2, 2.1, 5.9, 50], "900 K": [5.1, 5.0, 6.9, 46]}, "conductivity_over_relaxation_time_by_axis_1e18_per_ohm_m_s": {"a": {"300 K": [0.38, 0.88, 7.7, 61], "600 K": [2.8, 2.6, 6.8, 55], "900 K": [6.6, 6.4, 8.0, 50]}, "c": {"300 K": [0.12, 0.42, 4.1, 38], "600 K": [0.86, 0.98, 4.1, 40], "900 K": [2.2, 2.3, 4.8, 40]}}, "undoped_seebeck_coefficient_microvolt_per_K": {"300 K": 44, "600 K": 5, "900 K": -2}, "undoped_seebeck_coefficient_with_scattering_by_density_of_states_microvolt_per_K": {"300 K": 184, "600 K": 106, "900 K": 78}, "undoped_seebeck_coefficient_by_axis_microvolt_per_K": {"a": {"300 K": 63, "600 K": 26, "900 K": 22}, "c": {"300 K": -108, "600 K": -135, "900 K": -148}}, "undoped_conductivity_over_relaxation_time_1e18_per_ohm_m_s": {"300 K": 0.32, "600 K": 2.2, "900 K": 5.1}, "undoped_conductivity_over_relaxation_time_by_axis_1e18_per_ohm_m_s": {"a": {"300 K": 0.43, "600 K": 2.9, "900 K": 6.6}, "c": {"300 K": 0.11, "600 K": 0.85, "900 K": 2.2}}, "undoped_carriers_of_each_sign_per_cm3": {"300 K": 1.1e+18, "600 K": 9.1e+18, "900 K": 2.5e+19}, "fermi_level_above_the_conduction_band_bottom_eV": {"300 K": [-0.1, -0.05, 0.01, 0.13], "600 K": [-0.18, -0.15, -0.05, 0.11], "900 K": [-0.24, -0.23, -0.13, 0.07]}, "conductivity_mass_in_electron_masses": {"300 K": [0.41, 0.42, 0.43, 0.52], "600 K": [0.5, 0.5, 0.5, 0.56], "900 K": [0.56, 0.56, 0.57, 0.61]}, "seebeck_mass_in_electron_masses": {"300 K": [2.5, 2.5, 2.6, 2.8], "600 K": [2.7, 2.7, 2.7, 2.8], "900 K": [2.7, 2.7, 2.7, 2.7]}, "highest_power_factor_over_relaxation_time_1e10_W_per_m_K2_s": {"300 K": 40, "600 K": 100, "900 K": 150}, "doping_at_that_power_factor_per_cm3": {"300 K": 4e+20, "600 K": 9e+20, "900 K": 1e+21}, "seebeck_coefficient_at_that_power_factor_microvolt_per_K": {"300 K": -136, "600 K": -149, "900 K": -179}, "gap_of_these_bands_eV": 0.11}, "ground_state": {"method": "r²SCAN", "program": "dft", "energy_above_hull_meV_per_atom": 0, "magnetic_order": "none"}, "notes_on_the_results": {"notes": ["The bands are r²SCAN's, corrected by a fit to HSE06's own levels at 47 k-points. Near the edges the fit misses a point that is left out of it by about 5 meV, on average.", "The bands have a gap of 0.11 eV, against an overlap of 0.15 eV in r²SCAN with spin–orbit coupling. A narrow gap or an overlap can change much with the method, and these results with it. HSE06 was made self-consistent on a thin k-mesh, which can widen a narrow gap by about 0.05 eV.", "Within 0.3 eV of their bottom, the conduction bands have minima at M (3 valleys), at a point near k = (0.5, 0, 0.38) (6 valleys, 0.02 eV higher) and at a point near k = (0.5, 0, 0.27) (6 valleys, 0.10 eV higher). Here k is in the reciprocal axes of the conventional cell. Valleys with a barrier of under 15 meV between them count as one.", "If the real crystal has a gap, even HSE06 may leave it too narrow or closed, since the structure was relaxed without one, which can move the bonds that set it.", "The undoped crystal's own electrons and holes change the coefficient by 10 μV/K or more up to 10¹⁹ per cm³ at 300 K, up to 10²⁰ at 600 K and up to 10²⁰ at 900 K, and the second set's often at heavier doping and lower temperature too. Those values hang on the gap, and on giving electrons and holes the same relaxation time.", "The undoped values hang on the gap, and the coefficient above all on the assumption that electrons and holes have the same relaxation time. At 900 K the two sets disagree even in its sign, so the bands alone don't settle it.", "The highest power factor is sought among the dopings of 10¹⁷ to 10²¹ per cm³ that give the coefficient the carriers' own sign, and leave the Fermi level within 0.5 eV of the gap. At 900 K it is still rising at one of those limits.", "The remaining notes are on the crystal's structure and ground state.", "The ground state's bands, in r²SCAN, touch or overlap only slightly, and that functional can close a real gap.", "Spin–orbit coupling takes the ground state's density of states at the Fermi level from 0.02 to 0.06 per eV per atom."]}, "run_times": {"this_property": ["r²SCAN+SOC single point with band energies, 7 runs (6 atoms, 500 k-points): from 12 s (bands at 8 k-points) to 33 s (bands at 139 k-points) on 16 vCPUs (AMD EPYC), summing to 2.5 min.", "Gaussian-process model of a hybrid's correction to the bands, 3 runs: 1 to 2 s each on 4 vCPUs (Intel Xeon), summing to 5 s.", "HSE06+SOC single point with band energies, 2 runs (6 atoms, 32 k-points, light settings): 58 s (bands at 17 k-points) and 62 s (bands at 22 k-points) on 16 vCPUs (AMD EPYC).", "BoltzTraP2, band interpolation and Boltzmann transport (6 atoms, 6 bands, 283 irreducible k-points): 25 s on 4 vCPUs (Intel Xeon).", "BoltzTraP2, band interpolation and search for valleys (6 atoms, 6 bands, 283 irreducible k-points): 20 s on 4 vCPUs (Intel Xeon).", "Together these used 75 vCPU-minutes."]}}